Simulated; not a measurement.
{"formula": "AgInSe2", "space_group": "I-42d", "property": "surface energy and band edges", "of": {"face": "(1 0 2)", "termination": "AgInSe2, with AgInSe2 at 2.12 Å beneath it as cut"}, "method": {"name": "r²SCAN+rVV10 on a slab, with HSE06 for the band edges that are marked so", "program": "dft", "known_error": "In our tests on ten faces, ionisation energies were on average 0.4 eV off in HSE06 and 0.8 in r²SCAN, and up to 1.1 and 1.7 too low (MgO), and seven faces' affinities 0.3 and 0.4 eV off on average, and up to 0.9 and 1.2; the surface energy is untested."}, "notes": ["The cut breaks 3.8 Ag–Se (2.64 Å) and 3.8 In–Se (2.60 Å) bonds per nm², for the two new faces together.", "The slab is bare and stoichiometric. A learned potential (PET-OMat) chose its cut and starting positions, from which r²SCAN+rVV10 relaxed it, with its middle held. A reconstruction may have been missed.", "The remaining notes are on the crystal's structure and ground state.", "r²SCAN+rVV10 puts Cu's and Ag's filled d levels too high, so such a compound's gap is typically 0.6 to 1.1 eV too narrow, and can close."], "values": {"surface_energy_J_per_m2": 0.5, "ionisation_energy_eV": 5.62, "electron_affinity_eV": 5.25, "ionisation_energy_hse06_eV": 5.97, "electron_affinity_hse06_eV": 5.04, "gap_at_face_eV": 0.36, "tensile_surface_stress_averaged_over_directions_N_per_m": 0.4, "outer_atoms_move_out_from_slab_middle_A": {"Se": {"least": -0.05, "greatest": 0.5}, "In": {"least": -0.86, "greatest": -0.53}, "Ag": {"least": -0.69, "greatest": -0.52}}}, "structure": {"cell": {"a": 6.124, "c": 11.774}, "sites": [["Ag", "4a", 0, 0, 0], ["In", "4b", 0, 0, 0.5], ["Se", "8d", 0.2556, 0.25, 0.125]], "relaxed_in": "r²SCAN+rVV10", "starting_structure": "a measured one from the Crystallography Open Database", "slab": {"atoms": 64, "thickness_A": 17.0, "surface_cell": {"a": 6.12, "b": 16.99, "gamma": 90.0}}}, "ground_state": {"method": "r²SCAN+rVV10", "program": "dft", "energy_above_hull_meV_per_atom": 0, "magnetic_order": "none"}, "run_times": {"this_property": ["The learned potential PET-OMat, first guess at the structure, which DFT may not use (8 atoms): 9 s on 4 vCPUs (AMD EPYC).", "The learned potential PET-OMat, screening and relaxations of candidate slabs, 3 runs (at most 128 atoms): from 29 s (1 face) to 5.2 min (13 faces) on 16 vCPUs, summing to 6.4 min.", "r²SCAN+rVV10 single point, 10 runs: from 10 s (8 atoms, 160 k-points) to 4.8 min (40 atoms, 16 k-points, cell with vacuum) on 16 vCPUs, summing to 17 min.", "r²SCAN+rVV10 single point, 3 runs: from 29 s (8 atoms, 128 k-points) to 3.1 min (24 atoms, 9 k-points, cell with vacuum) on 4 vCPUs (AMD EPYC), summing to 4.1 min.", "r²SCAN+rVV10 relaxation in a fixed cell, 6 runs (cell with vacuum): from 2.8 min (24 atoms, 16 k-points, 5 steps) to 48 min (64 atoms, 8 k-points, 6 steps) on 16 vCPUs, summing to 79 min.", "r²SCAN+rVV10 single point with band energies, 3 runs (cell with vacuum): from 2.3 min (32 atoms, 20 k-points, bands at 20 k-points) to 8.9 min (64 atoms, 10 k-points, bands at 14 k-points) on 16 vCPUs (AMD EPYC), summing to 14 min.", "r²SCAN+rVV10 single point with band energies, 2 runs (8 atoms, bands at 1 k-point): 16 s (75 k-points) and 28 s (5×5×5 k-mesh) on 4 vCPUs (AMD EPYC).", "HSE06 single point, 4 runs: from 20 s (8 atoms, 75 k-points) to 9.1 min (24 atoms, 9 k-points, cell with vacuum) on 16 vCPUs (AMD EPYC), summing to 17 min.", "HSE06 single point (40 atoms, 3 k-points, cell with vacuum): 18 min on 32 vCPUs (Intel Xeon).", "Together these used 45 vCPU-hours.", "These runs were for 3 cuts of its faces together."]}}